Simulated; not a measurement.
{"material": "amorphous SiO₂/largely crystalline HfO₂ with an oxide layer of Ra", "family": "dipole layers between amorphous silica and largely crystalline hafnia", "design": {"dopant": "Ra", "codopant": null, "share": 50}, "added_cations_1e14_per_cm2": {"Ra": 7.26}, "method": "Learned potentials made this structure. NEP89 quenched the two films, and PET-MAD relaxed them, and then, with every mass set to 25 u, melted the middle of the stack at 5000 K, held it at 3200 K for 4.5 ps, cooled it to 1400 K in 9 ps and then to 100 K, and relaxed it. r²SCAN at 500 eV (PAW, Γ point, dipole correction) then relaxed it for up to 12 steps, towards 0.12 eV/Å. Atoms tagged 0 stayed where the potentials put them, and those tagged 2 moved as one body. The undoped stacks' and crystalline oxides' values were calculated beforehand in the DFT code, with the same PAW files. A threshold shift is the vacuum step of a blank, which is the same stack with a layer of HfO₂, less this stack's.", "check_against_measurements": "This method missed its check: for six elements, differences between mean shifts were 0.32 V off, where 0.25 was allowed and predicting no change gives 0.44. That supports a large change's direction, and not its size. The other quantities are unchecked. No measured shift was compared for Ra.", "limits": "There is no silicon channel, gate metal or fixed charge, and the layer was put at the interface by hand. The potentials have no explicit long-range electrostatics. PET-MAD's energies favour large dipoles more than r²SCAN's do, so it probably exaggerates differences between layers. The slab's free faces can set its gap. The melt's height is fixed by an assumed volume for each oxide, which the added thickness mostly repeats.", "note": "This is one small glass. Its step scatters from glass to glass by 0.6 to 1.2 V, depending on the layer, so only the mean of many is a prediction. A state's shares are as the DFT code divides it among the atoms, and another division would give other shares.", "zero_of_the_shifts": "The blank only adds HfO₂ to HfO₂, which should shift nothing, yet its vacuum step lies 0.26 ± 0.05 V from that of the stack with no layer, for an unknown cause. So the zero of these shifts is unsure by about that much, and those from the blank were mostly more negative than the measured ones.", "threshold_shift_of_all_cells_V": {"mean": -1.057, "standard_error": 0.083, "cells": 127, "mean_from_the_stack_with_no_layer": -0.793}, "r2SCAN": {"vacuum_step_hafnia_less_silica_eV": -1.682, "slab_gap_eV": 3.248, "highest_filled_state_shares": {"Si": 0.01, "O": 0.93, "Hf": 0.01, "Ra": 0.05}, "lowest_empty_state_shares": {"Si": 0.0, "O": 0.39, "Hf": 0.61, "Ra": 0.0}, "threshold_shift_V": 0.415, "largest_force_left_eV_per_angstrom": 0.304, "dopants": {"Ra": {"effective_coordination_number": 5.67, "oxygen_bond_angstrom": 2.811, "share_of_its_oxygens_on_Si": 0.48, "share_of_its_oxygens_on_Hf": 0.52}}, "Si_O_Si_bridges": 44, "oxygens_on_one_Si": 8, "O_O_bonds": 0}, "structure_from_the_learned_potentials": {"cell_angstrom": [10.5, 10.5, 30.0], "elements": "Si O Si O O O O O O Si O O Si O O O Si O O O Si O O O Si O O O O O Si O Si Si Si Si Si Si O O O O O Si Si O O O Si O O Si O Si Si O O Si O Si O O O O Si O O O O O Si O O O O Hf O O O O Hf O O Hf O Hf Hf O O O O O Hf O Hf O Hf O Hf Hf Hf O Hf O Hf O Hf O Hf O O Hf O O Hf O Hf O O O O O O Hf Hf Hf Hf O O O O Hf O O O O O O O O O Hf O O Ra Ra Ra Ra O O Ra Ra O Ra O Ra O O O O", "tags": "1101011001111011100000001111101011110001110010010010100110011011100100011222211212221212111121121112121222112221121122111211122112222222111122121111111111111111", "positions_angstrom": [[0.945, 2.274, 11.225], [4.43, 0.829, 12.624], [9.562, 9.841, 6.488], [9.695, 8.837, 14.397], [8.583, 8.67, 5.88], [8.911, 4.784, 12.792], [1.256, 2.819, 9.736], [3.155, 3.699, 8.043], [9.185, 4.072, 5.783], [4.974, 1.723, 14.002], [10.418, 1.143, 11.573], [6.679, 0.481, 10.685], [7.879, 7.298, 9.441], [2.905, 9.26, 7.775], [4.077, 8.039, 9.794], [6.811, 3.094, 10.306], [2.821, 9.0, 9.406], [1.441, 1.63, 7.478], [7.373, 2.01, 5.962], [2.531, 6.176, 7.493], [7.741, 3.559, 6.414], [5.068, 5.57, 7.772], [2.299, 7.861, 5.552], [6.284, 1.317, 8.234], [6.917, 9.599, 11.435], [0.384, 5.952, 11.105], [7.304, 8.31, 10.559], [5.464, 6.525, 11.629], [5.411, 7.067, 14.264], [8.574, 0.166, 7.505], [6.013, 7.482, 12.866], [7.752, 3.458, 8.07], [4.007, 6.814, 10.88], [6.103, 1.714, 9.781], [7.804, 4.147, 9.531], [3.649, 1.083, 11.233], [7.122, 0.737, 6.978], [2.515, 6.272, 5.875], [0.587, 4.054, 7.498], [8.195, 9.844, 12.426], [3.011, 10.293, 10.425], [3.596, 5.517, 9.94], [2.121, 0.061, 5.574], [1.067, 1.28, 5.91], [0.168, 7.47, 10.566], [4.037, 5.784, 5.398], [10.129, 0.573, 5.575], [1.427, 8.259, 9.907], [3.575, 5.255, 8.327], [0.416, 9.106, 6.999], [2.433, 1.965, 11.815], [7.108, 8.424, 6.579], [0.593, 3.634, 12.108], [5.492, 5.781, 6.212], [1.964, 9.177, 6.449], [7.418, 5.738, 9.556], [5.714, 9.032, 12.382], [1.657, 3.068, 8.215], [7.347, 8.009, 8.138], [9.945, 4.697, 11.598], [9.492, 7.395, 9.468], [6.373, 9.893, 6.419], [5.09, 3.329, 13.74], [2.98, 7.087, 12.075], [8.966, 8.507, 13.036], [0.985, 2.749, 5.2], [1.237, 5.369, 5.327], [9.239, 4.05, 10.267], [6.233, 7.219, 5.946], [6.572, 4.59, 5.886], [0.334, 4.105, 5.898], [7.703, 7.417, 13.071], [9.653, 0.533, 18.68], [2.375, 8.325, 22.979], [0.612, 3.392, 24.794], [4.124, 7.212, 23.266], [5.869, 5.805, 22.78], [0.319, 1.805, 21.089], [6.276, 5.106, 19.146], [7.628, 0.585, 24.731], [5.631, 0.277, 20.473], [4.12, 3.396, 24.792], [0.618, 0.583, 24.737], [4.118, 1.961, 23.268], [7.776, 0.125, 16.833], [0.624, 7.209, 23.272], [9.394, 6.872, 20.686], [7.616, 3.394, 24.79], [7.691, 0.846, 20.506], [4.194, 1.669, 21.198], [2.371, 2.072, 18.85], [1.844, 7.973, 18.44], [9.366, 4.544, 24.367], [0.888, 4.352, 20.965], [6.172, 4.694, 21.087], [2.362, 0.548, 22.782], [9.684, 3.494, 20.67], [9.157, 3.045, 18.783], [8.156, 4.774, 17.971], [2.366, 4.544, 24.368], [2.379, 1.089, 20.486], [5.868, 3.076, 22.972], [9.592, 0.0, 20.532], [4.116, 5.835, 24.734], [0.614, 1.958, 23.265], [4.13, 8.644, 24.794], [7.776, 1.443, 18.244], [1.081, 9.924, 20.59], [5.869, 4.545, 24.361], [7.623, 8.644, 24.792], [5.874, 8.328, 22.971], [6.217, 7.221, 19.048], [9.44, 5.353, 19.504], [9.367, 5.804, 22.787], [2.362, 8.413, 20.244], [6.168, 9.028, 19.737], [9.377, 9.797, 24.363], [9.377, 8.326, 22.979], [3.637, 9.975, 20.061], [5.785, 1.191, 18.724], [9.179, 8.624, 19.937], [0.628, 8.641, 24.8], [4.796, 7.208, 17.674], [2.628, 5.26, 20.688], [2.929, 6.81, 17.113], [7.619, 1.96, 23.261], [5.877, 9.794, 24.362], [7.378, 6.675, 21.071], [3.779, 7.07, 20.996], [5.871, 0.552, 22.78], [7.615, 5.837, 24.739], [7.624, 7.211, 23.267], [4.12, 0.585, 24.736], [2.365, 3.072, 22.982], [9.372, 0.551, 22.776], [2.36, 5.8, 22.784], [2.745, 5.103, 16.04], [4.281, 4.225, 20.853], [0.845, 7.155, 21.153], [2.559, 5.366, 18.726], [0.618, 5.833, 24.744], [2.375, 9.794, 24.368], [7.133, 3.172, 17.227], [9.366, 3.079, 22.974], [8.736, 1.752, 13.457], [0.925, 3.526, 17.175], [2.117, 9.164, 13.496], [5.474, 9.709, 16.06], [9.23, 4.901, 16.398], [6.424, 1.072, 14.296], [4.462, 3.25, 17.656], [7.17, 5.016, 14.626], [2.586, 8.119, 15.696], [9.732, 8.802, 17.11], [10.153, 8.217, 11.928], [2.941, 4.793, 13.463], [3.953, 1.35, 15.222], [7.708, 3.512, 21.225], [7.728, 6.906, 17.86], [4.539, 1.866, 10.141]]}, "structure_after_r2SCAN": {"cell_angstrom": [10.5, 10.5, 30.0], "elements": "Si O Si O O O O O O Si O O Si O O O Si O O O Si O O O Si O O O O O Si O Si Si Si Si Si Si O O O O O Si Si O O O Si O O Si O Si Si O O Si O Si O O O O Si O O O O O Si O O O O Hf O O O O Hf O O Hf O Hf Hf O O O O O Hf O Hf O Hf O Hf Hf Hf O Hf O Hf O Hf O Hf O O Hf O O Hf O Hf O O O O O O Hf Hf Hf Hf O O O O Hf O O O O O O O O O Hf O O Ra Ra Ra Ra O O Ra Ra O Ra O Ra O O O O", "tags": "1101011001111011100000001111101011110001110010010010100110011011100100011222211212221212111121121112121222112221121122111211122112222222111122121111111111111111", "positions_angstrom": [[0.985, 2.223, 11.277], [4.386, 0.588, 12.557], [9.562, 9.841, 6.488], [9.956, 8.809, 14.194], [8.583, 8.67, 5.88], [9.032, 5.12, 12.543], [1.24, 2.727, 9.726], [3.155, 3.699, 8.043], [9.185, 4.072, 5.783], [4.934, 1.38, 13.966], [10.608, 1.043, 11.81], [6.751, 0.441, 10.645], [7.963, 7.266, 9.393], [2.905, 9.26, 7.775], [4.184, 8.071, 9.724], [6.815, 3.102, 10.297], [2.871, 8.976, 9.383], [1.441, 1.63, 7.478], [7.373, 2.01, 5.962], [2.531, 6.176, 7.493], [7.741, 3.559, 6.414], [5.068, 5.57, 7.772], [2.299, 7.861, 5.552], [6.284, 1.317, 8.234], [7.061, 9.58, 11.405], [0.587, 5.825, 10.808], [7.467, 8.278, 10.539], [5.6, 6.505, 11.519], [5.543, 6.918, 14.138], [8.574, 0.166, 7.505], [6.173, 7.427, 12.778], [7.752, 3.458, 8.07], [4.136, 6.848, 10.813], [6.156, 1.693, 9.796], [7.848, 4.124, 9.536], [3.658, 1.027, 11.193], [7.122, 0.737, 6.978], [2.515, 6.272, 5.875], [0.587, 4.054, 7.498], [8.364, 9.8, 12.346], [2.972, 10.273, 10.385], [3.653, 5.534, 9.925], [2.121, 0.061, 5.574], [1.067, 1.28, 5.91], [0.267, 7.356, 10.4], [4.037, 5.784, 5.398], [10.129, 0.573, 5.575], [1.511, 8.184, 9.791], [3.575, 5.255, 8.327], [0.416, 9.106, 6.999], [2.55, 2.046, 11.763], [7.108, 8.424, 6.579], [0.628, 3.622, 12.077], [5.492, 5.781, 6.212], [1.964, 9.177, 6.449], [7.478, 5.718, 9.523], [5.864, 8.976, 12.34], [1.657, 3.068, 8.215], [7.347, 8.009, 8.138], [10.064, 4.694, 11.448], [9.573, 7.331, 9.31], [6.373, 9.893, 6.419], [5.124, 2.973, 13.748], [3.112, 7.125, 11.989], [9.126, 8.436, 12.893], [0.985, 2.749, 5.2], [1.237, 5.369, 5.327], [9.308, 3.975, 10.178], [6.233, 7.219, 5.946], [6.572, 4.59, 5.886], [0.334, 4.105, 5.898], [7.832, 7.413, 13.087], [10.039, -0.577, 18.388], [2.885, 7.117, 22.607], [1.122, 2.184, 24.422], [4.634, 6.004, 22.894], [6.38, 4.597, 22.408], [0.824, 0.667, 20.72], [6.809, 4.263, 18.664], [8.138, -0.623, 24.359], [6.135, -0.849, 20.107], [4.63, 2.188, 24.42], [1.128, -0.625, 24.365], [4.628, 0.753, 22.895], [8.193, -0.637, 16.406], [1.134, 6.001, 22.9], [9.924, 5.721, 20.282], [8.126, 2.187, 24.418], [8.174, -0.228, 20.355], [4.676, 0.516, 20.843], [2.868, 0.96, 18.486], [2.155, 6.937, 18.199], [9.876, 3.336, 23.995], [1.388, 3.272, 20.484], [6.754, 3.746, 20.585], [2.872, -0.66, 22.41], [10.249, 2.339, 20.157], [9.796, 1.982, 18.259], [8.749, 3.724, 17.39], [2.876, 3.336, 23.995], [2.878, -0.04, 20.088], [6.378, 1.868, 22.6], [10.052, -1.179, 20.197], [4.626, 4.628, 24.361], [1.124, 0.75, 22.893], [4.64, 7.436, 24.422], [8.253, 0.457, 17.945], [1.553, 8.8, 20.3], [6.379, 3.338, 23.989], [8.134, 7.436, 24.42], [6.384, 7.12, 22.598], [6.73, 6.255, 18.283], [9.95, 4.368, 18.939], [9.877, 4.596, 22.414], [2.825, 7.3, 19.956], [6.728, 7.963, 19.233], [9.887, 8.589, 23.991], [9.888, 7.118, 22.606], [4.13, 8.832, 19.681], [6.278, 0.185, 18.445], [9.676, 7.464, 19.531], [1.139, 7.433, 24.427], [5.19, 6.418, 17.129], [3.186, 4.136, 20.269], [3.234, 6.026, 16.721], [8.129, 0.752, 22.889], [6.387, 8.586, 23.99], [7.956, 5.58, 20.776], [4.262, 5.935, 20.681], [6.381, -0.656, 22.408], [8.125, 4.629, 24.367], [8.134, 6.003, 22.894], [4.631, -0.623, 24.363], [2.875, 1.864, 22.61], [9.882, -0.657, 22.404], [2.87, 4.592, 22.412], [2.927, 4.417, 15.666], [4.882, 3.135, 20.353], [1.355, 6.0, 20.819], [3.165, 4.428, 18.365], [1.128, 4.625, 24.372], [2.885, 8.586, 23.995], [7.588, 2.166, 16.959], [9.876, 1.871, 22.602], [8.852, 1.131, 14.173], [1.595, 2.383, 16.539], [2.208, 9.062, 13.405], [5.561, 9.17, 15.898], [9.724, 3.587, 15.775], [6.348, 0.681, 14.334], [4.964, 2.425, 17.387], [7.259, 4.756, 14.256], [2.568, 7.389, 15.493], [10.275, 7.806, 16.684], [10.249, 8.049, 11.775], [3.106, 4.637, 13.095], [3.826, 0.951, 15.113], [8.276, 2.561, 20.671], [8.167, 5.812, 17.009], [4.592, 1.813, 10.148]]}, "run_times": ["melt and quench of 2 cells with the learned potential PET-MAD, 64 runs (160 atoms): 1,939 to 7,159 s each on 4 vCPUs (AMD EPYC, Intel Xeon).", "r²SCAN relaxation, 127 runs (160 atoms): 325 to 2,593 s each on 16 vCPUs (AMD EPYC, Intel Xeon).", "HSE06 single point, 4 runs (160 atoms): 514 to 801 s each on 16 vCPUs (AMD EPYC, Intel Xeon)."]}